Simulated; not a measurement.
{"formula": "V3Ir", "space_group": "Pm-3n", "property": "sound speeds, the Debye temperature, and rough estimates of the thermal conductivity", "method": {"name": "Christoffel's equation for sound, starting from the crystal as relaxed in rev-vdW-DF2", "program": "VASP 6.6.1", "run_in": "rev-vdW-DF2", "by_quantity": ["Debye temperature, longitudinal speed of sound, transverse speed of sound: rev-vdW-DF2, from the elastic constants"], "in_general": "The elastic constants, from strained cells in the ground state's own method, give the speeds and the Debye temperature. Cahill's model gives the conductivity of a glass, and Slack's formula a rough one for the crystal, with no scattering calculated and the anharmonicity guessed from Poisson's ratio. In our test on 51 measured crystals, with r²SCAN's elastic constants, Slack's was typically off by a factor of 2.6, either way. The ground state's own program gives the stresses. Our own scripts fit the elastic constants to them, and apply the published formulas."}, "values": {"longitudinal_sound_speed_of_a_polycrystal_in_km/s": 6.23, "shear_sound_speed_of_a_polycrystal_in_km/s": 3.42, "Debye_mean_of_the_sound_speeds_in_km/s": 3.79, "highest_sound_speed_in_any_direction_in_km/s": 6.6, "lowest_sound_speed_in_any_direction_in_km/s": 3.12, "acoustic_impedance_of_a_polycrystal_in_MRayl": 66.4, "Debye_temperature_from_the_elastic_constants_in_K": 475, "least_lattice_thermal_conductivity_at_300_K_by_Cahill's_model_in_W/(m_K)": 1.09, "lattice_thermal_conductivity_at_300_K_by_Slack's_formula_in_W/(m_K)": null}, "structure": {"cell": {"a": 4.756}, "sites": [["V", "6c", 0.25, 0, 0.5], ["Ir", "2a", 0, 0, 0]], "relaxed_in": "rev-vdW-DF2", "starting_structure": "a measured one from the Crystallography Open Database"}, "notes_on_the_results": {"notes": ["Sound, from the elastic constants by VASP's rev-vdW-DF2: in a polycrystal 6.23 km/s lengthwise and 3.42 in shear, from a bulk modulus of 248 GPa, a shear modulus of 124 GPa and a density of 10.65 g/cm³. Its acoustic impedance is 66.4 MRayl.", "The three waves' speeds in km/s are 6.60, 3.12 and 3.12 along a. Over all directions they range from 3.12 to 6.60.", "Debye temperature: 475 K, from a mean speed of 3.79 km/s, which is over the single crystal's directions and weights the slowest waves most.", "Cahill's model gives 1.09 W/(m K) at 300 K for the conductivity that its lattice would have as a glass, which is roughly the least that it could have.", "In rev-vdW-DF2 it is a metal, whose electrons carry and scatter heat, so Slack's estimate is left out."]}, "run_times": {"this_calculation": ["The learned potential PET-OMat, finite-difference Hessian to precondition DFT's relaxation, 2 runs (8 atoms): 9 to 12 s each on 4 vCPUs (AMD EPYC).", "VASP, rev-vdW-DF2 relaxation in a fixed cell for the elastic constants, 2 runs (8 atoms, 14×14×14 k-mesh, 3 steps): 19 to 22 min each on 16 vCPUs (AMD EPYC).", "Together these used 11 vCPU-hours."]}}